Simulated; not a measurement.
{"film": "amorphous In–Ga–Zn oxide (In:Ga:Zn = 2:1:1)", "defect": "a proton", "series": "Protons in whole cells of amorphous In–Ga–Zn oxides, from film to film", "method": "Plane-wave PAW DFT in our DFT code, at the one k-point (¼, ¼, ¼) and at the film's own fixed lattice. r²SCAN found the structures, with the middle of a smooth cutoff at 330 eV in the searches and then at 540 eV. HSE06, DD-PBE0 and HISS are single points at those structures, at 510 eV. DD-PBE0 has 1/ε∞ = 0.267 of exact exchange, by the film's calculated ε∞, and HISS is a double range-separated hybrid. An even number of electrons was relaxed without spin, and then tested for a lower magnetic state in r²SCAN, but not in the hybrids. \"HSE06, relaxed\" has each structure converged again in HSE06. The search alone was at the k-point (½, ½, ½). A site is named by the metals about its O in the perfect film. The proton was relaxed from three starts on every O, and from more on the lower ones, with no anneal of the film. The hydride was relaxed in holes throughout the cell, and again about the lowest. A minimum or a hop wasn't kept if its atoms that move over 0.5 Å are 20 or more, and form a chain across the cell, and so join their own images. A glass can relax for good when it's disturbed. So at low or limiting minima the defect was undone and the film relaxed, and any gain of over 0.05 eV was added back there, and at each minimum that is nearer to that film than to the first. That test can miss a gain, so a low site may still owe some of its depth to one. It can also find a gain that a form hadn't taken, which puts that form too high. At −1, H was also searched throughout the cell as a hydroxyl beside two electrons that metals trap, mostly by drawing two metals together as the O between them made way. That search was at (¼, ¼, ¼), and passed over any form whose undoing left the glass itself lower. Each such form has its own correction for images. It had no hops, so how fast it arises is unknown. Hops between those minima were then tried in rounds, the likeliest to carry the flow first, by nudged elastic bands or from guessed saddles, and each saddle was converged and relaxed down both sides. It gets the lesser of their gains, and lies no lower than either. A converged elastic band also joins its own ends, at its top, and a low one that failed to was run longer, with twice the images. A band can step over a narrow saddle or a gain, or pass through a minimum or a hop that spans the cell, and so may join its ends too low. The search paired only minima whose O lie within 3.5 Å in the perfect film, and tried at most two hops between two O. But the film can shift two O together, so a last stage also allowed pairs whose O lie further apart, and any hop that was guessed to be low. It tried those that were likely to lower the way across, in up to six rounds. The long-range barrier is the top of the lowest way that was found from a site to its own periodic image, over the cell's lowest site, without the zero-point energy. The diffusivity D is that of one defect in equilibrium on the whole periodic network, as the mean of three axes. The search aims at the lowest way in any direction, so D is often that of one channel, which repeats from cell to cell. Rates are from harmonic transition-state theory with quantum modes and no thermal expansion, times Skodje and Truhlar's tunnelling factor for a parabolic barrier. A prefactor is one saddle's rate divided by exp(−barrier/kT), so it includes the zero-point energy, which the barrier leaves out. Every method's rate has r²SCAN's prefactor, in which any other mode within 15 cm⁻¹ of zero counts as 15. The modes are the whole cell's, at the search's settings. A site's share of the time includes its vibrations' free energy, and a rate from the lowest site counts only for that site's share. Only the sites and saddles that matter most were converged at 540 eV, and have their own hybrids and modes. The rest keep the search's energies, moved as those moved on average, though a hybrid can reorder them by a few tenths of an eV. A linear fit of ours, of the hybrids' energies to interatomic distances, then picked any further minima of charge +1 that a hybrid might put under the lowest, and up to three of those were converged too. One was passed over if it lay in another relaxed film, or if its own or a neighbour's undoing showed a gain in r²SCAN, or by that fit one of over half its depth in a hybrid. No value is the fit's. It also picked saddles to converge, where their assumed heights made a hybrid's way across seem too low or too high. A step's free energy is never taken as lower than that of either end. Where unconverged minima more than halved D in that way, the weightiest were converged too. A missed hop would make D too low, and a missed deeper site too high. A real film also has rarer and deeper sites than one cell, and other defects that trap, so fewer defects should move more slowly there. A formation energy has the Fermi level at the same method's conduction edge, with the atoms at rest, counts O from ½O₂ and H from ½H₂, and has Kumagai and Oba's correction for a charge's images, as the mean over the cell's converged structures at that charge. The level is the Fermi level at which the lowest forms that were found at the two charges tie, wherever they lie in the cell. It's counted from that edge, so one in the gap is negative. D at the edge is for the Fermi level at the conduction edge, if the proton freely becomes the cell's lowest hydride or, where that was searched, its lowest hydroxyl beside two trapped electrons, which are assumed not to move. It counts H's own three modes in each. A hydride can in fact hop, which may raise it by several decades where the (+1/−1) level is in the gap, while a lower form at −1 would lower it. In, Ga and Zn count as bonded to O within 2.65, 2.35 and 2.5 Å, and to H within 2.45, 2.2 and 2.25. A bond to O is broken or made if it passes that by 0.15 Å on both sides.", "film's_making": "The film is modelled by 8 cubic, periodic and stoichiometric cells of 171 atoms, with no surface and no hydrogen of their own. A learned potential cooled each from a melt, at 10 K/ps from 1,900 to 700 K, at no pressure. r²SCAN relaxed the cells to zero pressure, though a cube keeps a shear stress of about 1 GPa, and aged them: it put a vacancy (neutral, and +2) or a proton at each O, or a hydride beside each metal atom, relaxed, undid that and relaxed again, and kept any form that was over 0.04 eV lower with no O–O or metal–metal bond. A wider search can still find lower ones. A sputtered or ALD film isn't made so, and its structure may differ.", "known_errors": "In six cells of different compositions, r²SCAN's search went on with more starts at every O and about 70% more hops, but within its limits on which minima it pairs. That moved the barrier by at most 0.04 eV (3%), and D at 300 °C by at most 0.4 of a decade. An anneal by a learned potential, of 32 ps at up to 900 K, then led to a deeper site in two, by 0.12 and 0.18 eV (9 and 15% of the barrier, and about a decade in D), or in all six, by up to 0.5, if changes that span the cell count. In 14 cells the lowest site and the two weightiest saddles were converged again in a cell eight times as large, in r²SCAN at the lower cutoff and with no new search. The heights of 27 saddles moved by 0.12 eV (root mean square; 9% of the mean barrier), and by up to 0.3, while 1 didn't converge. None of those cells was of lowered density. Some of a site's depth in a hybrid may be a gain of the film's that r²SCAN lacks. The remaining tests were of single hops in such films. At the full cutoff and with opposite finite differences, 12 hops' r²SCAN prefactors moved by 0.08 of a decade (root mean square; 20%), but the harmonic approximation itself wasn't tested. At the same structures, 31 r²SCAN barriers differed in VASP by 0.05 eV (root mean square; 6%). Against the RPA at the same structures, 36 barriers of defects with H were on average 12% lower in r²SCAN, and 7 to 8% in HSE06 and DD-PBE0, while HISS's scattered by 12%. For 24 of bare vacancies, the root mean square difference was 5% in HSE06 and DD-PBE0, 10% in r²SCAN and 14% in HISS.", "lab_check": "For H⁺ in crystalline In₂O₃, HSE06's diffusivity at 450 °C was 6 times the measured one, within our bar of 30 times, but its activation energy was 44% (0.21 eV) too high, which misses our bar of 25%. In amorphous InGaZnO₄, HSE06's diffusivity (a geometric mean of eight cells) was off from four measured ones by a factor of 12 (from the logarithms' root mean square), within the bar of 30, being about 12 times too low at 100 °C and 19 times too high at 400. Its activation energy was 54% (0.44 eV) over the slope through those four, which misses the bar of 25%, and the other methods' were 46 to 68% over. The search was widened after the first comparison, in which HSE06 had a factor of 14 and 61%. The four are from one study, by way of a later paper's figure, of films rich in H whose ratio we took to be 1:1:1, and don't lie on one line: deuterium's slope up to 200 °C is 0.89 eV, and H's from 300 °C is 1.29. In crystalline ZnO, where we set no bar as measured slopes disagree, HSE06's diffusivity at 300 °C was about 85 times two measured ones, which traps may lower. Models of films' anneals and transistors' drift that were built on like calculations have missed their tests against measurements.", "cell": {"name": "cell 7", "atoms": "In36 Ga18 Zn18 O99", "side_Å": 13.11, "film's_density_g/cm³": 6.1, "defects_per_cm³": "4e+20"}, "search": "444 relaxations and 371 tried hops (11 of them in the last stage) gave 336 minima and 285 saddles that were kept. Of those, 6 sites and 18 tops were converged at 540 eV and kept, which in r²SCAN at 300 °C have 97% of the defect's time and 85% of the resistance. The main ones are given.", "lowest_sites": [{"site": "O 158 (InGaZn2)", "hydrogen": [{"nearest_O_Å": 0.997, "next_O_Å": 1.65, "between_those_O_Å": 2.64, "nearest_O's_metals": "Zn at 1.99 Å (4 O), In at 2.10 Å (4 O), Zn at 2.32 Å (5 O)", "Bader_charge_e": 0.61}], "film's_change": {"furthest_move": "Ga by 0.73 Å", "move_over_0.5_Å": "1 Ga, 1 In and 1 O", "bonds_broken": "1 Ga–O", "bonds_made": "1 In–O, 1 Ga–O and 1 Zn–O"}, "over_the_lowest_eV": {"r²SCAN": 0.0, "HSE06": 0.0, "DD-PBE0": 0.0, "HISS": 0.02, "HSE06, relaxed": 0.0}, "share_of_the_defect's_time_in_r²SCAN": {"100 °C": "96%", "400 °C": "71%"}}, {"site": "O 96 (In3)", "hydrogen": [{"nearest_O_Å": 0.975, "next_O_Å": 2.05, "between_those_O_Å": 2.98, "nearest_O's_metals": "In at 2.24 Å (6 O), In at 2.30 Å (6 O)", "Bader_charge_e": 0.57}], "film's_change": {"furthest_move": "O by 0.53 Å", "move_over_0.5_Å": "1 O", "bonds_broken": "1 In–O", "bonds_made": "1 Zn–O"}, "over_the_lowest_eV": {"r²SCAN": 0.12, "HSE06": 0.16, "DD-PBE0": 0.16, "HISS": 0.19, "HSE06, relaxed": 0.13}, "share_of_the_defect's_time_in_r²SCAN": {"100 °C": "2%", "400 °C": "8%"}, "notes": ["Converging it again in HSE06 moved an atom by 0.5 Å, to the same structure as another site, so the two count once in relaxed HSE06."]}, {"site": "O 169 (Ga3)", "hydrogen": [{"nearest_O_Å": 0.981, "next_O_Å": 2.0, "between_those_O_Å": 2.93, "nearest_O's_metals": "Ga at 1.88 Å (4 O), Ga at 1.92 Å (5 O)", "Bader_charge_e": 0.63}], "film's_change": {"furthest_move": "Ga by 1.27 Å", "move_over_0.5_Å": "1 Ga and 1 O", "bonds_broken": "1 Ga–O", "bonds_made": "1 Ga–O"}, "over_the_lowest_eV": {"r²SCAN": 0.2, "HSE06": 0.14, "DD-PBE0": 0.13, "HISS": 0.0, "HSE06, relaxed": 0.16}, "share_of_the_defect's_time_in_r²SCAN": {"100 °C": "0%", "400 °C": "0%"}}], "lowest_way_across_in_r²SCAN": {"steps": 27, "sites": "O 78 (In3Zn), O 142 (In4), O 163 (InGaZn), O 130 (In2Ga), O 124 (In3), O 96 (In3), O 129 (In2Ga), O 95 (In2Ga), O 84 (InZn2), O 161 (InZn2), O 149 (In3Zn), O 78 (In3Zn)"}, "limiting_steps": [{"step": "the proton turns on its O", "top": "a saddle", "sites": ["In2Zn"], "H_moves_Å": 1.77, "film's_change": {"furthest_move": "O by 0.30 Å"}, "hydrogen": [{"nearest_O_Å": 0.968, "next_O_Å": 2.14, "between_those_O_Å": 2.9, "nearest_O's_metals": "Zn at 1.92 Å (4 O), In at 2.13 Å (5 O)", "Bader_charge_e": 0.6}], "atoms_within_3.5_Å_of_the_moving_H_xyz": "H 0.00 0.00 0.00; O 0.47 -0.67 0.52; O -0.33 2.10 0.20; In 2.50 -0.15 0.19; In -2.34 -0.95 -0.39; O 1.88 1.02 -1.45; Ga -1.03 1.62 1.82; O -2.45 0.60 1.23; O -1.09 -2.12 -1.54; Zn 0.84 -2.25 1.55; O -2.04 0.54 -1.94; In 1.67 2.79 -0.26; O 2.49 1.56 1.43; In -1.26 2.50 -1.70; O -0.21 0.80 3.25", "imaginary_wavenumber_cm⁻¹": 400, "over_the_lowest_site_eV": {"r²SCAN": 1.19, "HSE06": 1.17, "DD-PBE0": 1.17, "HISS": 1.14, "HSE06, relaxed": 1.18}, "prefactor_from_r²SCAN's_lowest_site_THz": {"100 °C": 42.0, "200 °C": 42.0, "300 °C": 42.0, "400 °C": 43.0}, "share_of_the_network's_resistance_in_r²SCAN": {"100 °C": "36%", "400 °C": "20%"}}, {"step": "the proton turns on its O", "top": "a saddle", "sites": ["InZn2"], "H_moves_Å": 2.08, "film's_change": {"furthest_move": "O by 0.96 Å", "move_over_0.5_Å": "5 O", "bonds_broken": "1 Zn–O", "bonds_made": "1 In–O and 3 Zn–O"}, "hydrogen": [{"nearest_O_Å": 0.976, "next_O_Å": 2.16, "between_those_O_Å": 2.82, "nearest_O's_metals": "Zn at 1.97 Å (4 O), In at 2.19 Å (6 O), Zn at 2.37 Å (4 O)", "Bader_charge_e": 0.55}], "atoms_within_3.5_Å_of_the_moving_H_xyz": "H 0.00 0.00 0.00; O 0.13 0.95 0.17; Zn -1.81 1.17 -0.13; O 0.79 -1.03 -1.73; In 1.94 0.72 -1.04; Zn 1.32 -1.25 1.49; O -2.18 0.15 -1.77; O 0.20 -0.41 2.81; O 2.80 -0.25 0.70; O -2.61 0.41 1.42; O 1.21 -2.89 0.38; Ga -1.61 -0.01 2.81; Zn 1.02 2.99 0.99; Ga -0.07 -0.83 -3.36", "imaginary_wavenumber_cm⁻¹": 232, "over_the_lowest_site_eV": {"r²SCAN": 1.15, "HSE06": 1.1, "DD-PBE0": 1.09, "HISS": 1.01, "HSE06, relaxed": 1.12}, "prefactor_from_r²SCAN's_lowest_site_THz": {"100 °C": 5.9, "200 °C": 6.7, "300 °C": 7.3, "400 °C": 7.8}, "share_of_the_network's_resistance_in_r²SCAN": {"100 °C": "21%", "400 °C": "9%"}}, {"step": "the proton turns on its O", "top": "a saddle", "sites": ["InGa2"], "H_moves_Å": 2.3, "film's_change": {"furthest_move": "O by 0.54 Å", "move_over_0.5_Å": "1 O", "bonds_broken": "1 In–O"}, "hydrogen": [{"nearest_O_Å": 0.96, "next_O_Å": 2.46, "between_those_O_Å": 3.03, "nearest_O's_metals": "Ga at 1.94 Å (5 O), In at 2.06 Å (5 O)", "Bader_charge_e": 0.56}], "atoms_within_3.5_Å_of_the_moving_H_xyz": "H 0.00 0.00 0.00; O 0.02 0.82 0.50; Ga 1.10 -1.73 -1.07; Ga -1.35 0.67 1.88; O 1.53 -1.79 0.71; O -0.70 -2.06 -1.30; O 1.32 -0.28 -2.17; In 1.42 2.11 -0.28; O -2.65 0.11 0.60; Zn -2.39 -0.96 -1.21; O -0.52 -0.57 2.87; O -2.32 0.71 -2.04; O -1.26 3.03 -0.55; Zn -2.73 1.85 -0.56; Zn 0.36 -2.24 2.45", "imaginary_wavenumber_cm⁻¹": 520, "over_the_lowest_site_eV": {"r²SCAN": 1.19, "HSE06": 1.17, "DD-PBE0": 1.18, "HISS": 1.21, "HSE06, relaxed": 1.18}, "prefactor_from_r²SCAN's_lowest_site_THz": {"100 °C": 15.0, "200 °C": 15.0, "300 °C": 16.0, "400 °C": 17.0}, "share_of_the_network's_resistance_in_r²SCAN": {"100 °C": "13%", "400 °C": "9%"}}, {"step": "the proton turns on its O", "top": "a saddle", "sites": ["In2Zn"], "H_moves_Å": 1.76, "film's_change": {"furthest_move": "O by 0.30 Å"}, "hydrogen": [{"nearest_O_Å": 0.967, "next_O_Å": 2.16, "between_those_O_Å": 2.91, "nearest_O's_metals": "Zn at 1.93 Å (4 O), In at 2.12 Å (5 O)", "Bader_charge_e": 0.6}], "atoms_within_3.5_Å_of_the_moving_H_xyz": "H 0.00 0.00 0.00; O 0.46 -0.66 0.53; O -0.32 2.12 0.24; In 2.49 -0.11 0.22; In -2.33 -0.93 -0.39; O 1.88 1.06 -1.42; Ga -1.01 1.59 1.86; O -2.43 0.57 1.26; O -1.10 -2.11 -1.52; O -2.03 0.57 -1.92; Zn 0.84 -2.23 1.59; In -1.23 2.52 -1.67; In 1.68 2.83 -0.22; O 2.50 1.60 1.45; O -0.20 0.74 3.28", "imaginary_wavenumber_cm⁻¹": 419, "over_the_lowest_site_eV": {"r²SCAN": 1.2, "HSE06": 1.16, "DD-PBE0": 1.15, "HISS": 1.1, "HSE06, relaxed": 1.17}, "prefactor_from_r²SCAN's_lowest_site_THz": {"100 °C": 12.0, "200 °C": 13.0, "300 °C": 13.0, "400 °C": 13.0}, "share_of_the_network's_resistance_in_r²SCAN": {"100 °C": "9%", "400 °C": "8%"}, "sets_the_barrier_in": ["HSE06", "DD-PBE0", "HSE06, relaxed"]}, {"step": "the proton turns on its O", "top": "a saddle", "sites": ["In3Zn"], "H_moves_Å": 2.26, "film's_change": {"furthest_move": "In by 1.27 Å", "move_over_0.5_Å": "4 In and 3 O", "bonds_broken": "5 In–O", "bonds_made": "8 In–O and 1 Ga–O"}, "hydrogen": [{"nearest_O_Å": 0.966, "next_O_Å": 2.33, "between_those_O_Å": 2.95, "nearest_O's_metals": "Zn at 2.03 Å (4 O), In at 2.19 Å (5 O)", "Bader_charge_e": 0.57}], "atoms_within_3.5_Å_of_the_moving_H_xyz": "H 0.00 0.00 0.00; O -0.96 -0.09 -0.06; O 1.19 -1.02 1.73; O 1.76 1.17 -1.11; Zn -1.26 -0.01 -2.07; In -1.90 1.81 0.51; In 2.65 -0.27 0.30; In -0.57 -0.40 2.65; O -0.44 1.75 2.22; O -2.18 1.64 -1.58; O 2.48 -1.37 -1.50; O -0.05 -3.18 -1.18", "imaginary_wavenumber_cm⁻¹": 212, "over_the_lowest_site_eV": {"r²SCAN": 1.15, "HSE06": 1.33, "DD-PBE0": 1.36, "HISS": 1.67, "HSE06, relaxed": 1.32}, "prefactor_from_r²SCAN's_lowest_site_THz": {"100 °C": 490.0, "200 °C": 400.0, "300 °C": 360.0, "400 °C": 350.0}, "share_of_the_network's_resistance_in_r²SCAN": {"100 °C": "1%", "400 °C": "2%"}, "sets_the_barrier_in": ["r²SCAN"]}, {"step": "the proton moves to another O", "top": "a saddle", "sites": ["In2Zn", "InZn2"], "H_moves_Å": 1.46, "film's_change": {"furthest_move": "In by 0.59 Å", "move_over_0.5_Å": "1 In", "bonds_broken": "1 In–O and 1 Zn–O", "bonds_made": "1 Zn–O"}, "hydrogen": [{"nearest_O_Å": 1.109, "next_O_Å": 1.35, "between_those_O_Å": 2.4, "nearest_O's_metals": "Zn at 1.97 Å (4 O), Zn at 1.98 Å (4 O), In at 2.21 Å (6 O)", "Bader_charge_e": 0.61}], "atoms_within_3.5_Å_of_the_moving_H_xyz": "H 0.00 0.00 0.00; O -0.72 -0.61 -0.59; O 0.43 0.66 1.10; In -1.95 0.80 0.58; Zn 0.49 -2.16 -0.41; Zn 0.95 -0.64 2.38; In 2.40 1.40 0.95; O -1.72 2.13 -1.07; O 1.43 -2.30 1.29; Zn -1.93 -0.93 -2.11; O 1.96 -1.91 -1.77; O 2.03 2.68 -0.67", "over_the_lowest_site_eV": {"r²SCAN": 1.07, "HSE06": 1.09, "DD-PBE0": 1.1, "HISS": 1.15, "HSE06, relaxed": 1.09}, "share_of_the_network's_resistance_in_r²SCAN": {"100 °C": "0%", "400 °C": "1%"}, "sets_the_barrier_in": ["HISS"]}], "long-range_barrier_eV": {"r²SCAN": 1.16, "HSE06": 1.16, "DD-PBE0": 1.15, "HISS": 1.15, "HSE06, relaxed": 1.17}, "its_range_across_methods": {"eV": 0.01, "percent_of_their_mean": 1}, "that_barrier_plus_the_lowest_site's_formation_energy_eV": {"r²SCAN": -0.21, "HSE06": -0.02, "DD-PBE0": 0.33, "HISS": 0.33, "HSE06, relaxed": 0.02}, "level_(+1/−1)_between_the_lowest_forms,_with_H⁻_alone_at_−1,_from_the_conduction_edge_eV": {"r²SCAN": 1.01, "HSE06": 0.89, "DD-PBE0": 0.53, "HISS": 0.6, "HSE06, relaxed": 0.86}, "that_level_with_the_lower_of_H⁻_and_a_hydroxyl_beside_two_trapped_electrons_eV": {"r²SCAN": 0.64, "HSE06": 0.51, "DD-PBE0": 0.16, "HISS": 0.27, "HSE06, relaxed": 0.47}, "methods_agree_on_that_one's_sign": true, "diffusivity": {"100 °C": {"log10_of_D_in_cm²/s": {"r²SCAN": -16.4, "HSE06": -16.3, "DD-PBE0": -16.3, "HISS": -15.6, "HSE06, relaxed": -16.4}, "range_in_decades": 0.8, "log10_of_D_at_the_edge": "the same", "proton's_over_deuteron's_in_r²SCAN": 1.3}, "200 °C": {"log10_of_D_in_cm²/s": {"r²SCAN": -13.1, "HSE06": -13.1, "DD-PBE0": -13.0, "HISS": -12.7, "HSE06, relaxed": -13.1}, "range_in_decades": 0.5, "log10_of_D_at_the_edge": "the same", "proton's_over_deuteron's_in_r²SCAN": 1.2}, "300 °C": {"log10_of_D_in_cm²/s": {"r²SCAN": -10.9, "HSE06": -11.0, "DD-PBE0": -11.0, "HISS": -10.8, "HSE06, relaxed": -11.0}, "range_in_decades": 0.2, "log10_of_D_at_the_edge": "the same", "proton's_over_deuteron's_in_r²SCAN": 1.2}, "400 °C": {"log10_of_D_in_cm²/s": {"r²SCAN": -9.5, "HSE06": -9.5, "DD-PBE0": -9.5, "HISS": -9.4, "HSE06, relaxed": -9.5}, "range_in_decades": 0.1, "log10_of_D_at_the_edge": "the same", "proton's_over_deuteron's_in_r²SCAN": 1.2}}, "Arrhenius_fit_of_D": {"activation_energy_eV": {"r²SCAN": 1.15, "HSE06": 1.13, "DD-PBE0": 1.12, "HISS": 1.03, "HSE06, relaxed": 1.15}, "log10_of_D0_in_cm²/s": {"r²SCAN": -0.8, "HSE06": -1.0, "DD-PBE0": -1.1, "HISS": -1.7, "HSE06, relaxed": -0.9}}, "notes": ["The defect was undone at 55 minima of charge +1, and the film gained under 0.05 eV at each.", "At 1 of these sites and saddles the modes failed, or didn't suit a minimum or a saddle, so the others' stand in."], "run_times": ["rough r²SCAN relaxations of a search, in our DFT code, 8 runs (171 atoms): 40 to 122 s each on 8 vCPUs (AMD EPYC).", "rough r²SCAN searches for saddles, from guesses or nudged elastic bands, with their descents, in our DFT code, 117 runs (172 atoms): 28 to 168 s each on one H200.", "rough r²SCAN searches for saddles, from guesses or nudged elastic bands, with their descents, in our DFT code, 3 runs (172 atoms): 55 to 89 s each on one H100.", "rough r²SCAN relaxations of a search, in our DFT code, 52 runs (171 atoms): 8 to 22 s each on one H200.", "rough r²SCAN relaxations of a search, in our DFT code (171 atoms): 11 s on one H100.", "rough r²SCAN nudged elastic bands with twice the images, and their saddles and descents, in our DFT code, 2 runs (172 atoms): 44 to 113 s each on one H200.", "rough r²SCAN searches for saddles, from guesses or nudged elastic bands, with their descents, in our DFT code, 11 runs (172 atoms): 154 to 1,269 s each on 8 vCPUs (AMD EPYC, Intel Xeon).", "r²SCAN relaxation and single point, in our DFT code, 6 runs (172 atoms): 13 to 18 s each on one H200.", "single points in HSE06, DD-PBE0, HISS, with the search for lower states, in our DFT code, 17 runs (172 atoms): 38 to 60 s each on one H200.", "HSE06 relaxation and single point, in our DFT code, 6 runs (172 atoms): 22 to 31 s each on one H200.", "the whole cell's rough r²SCAN force constants, by finite differences, in our DFT code, 17 runs (172 atoms): 123 to 188 s each on one H200.", "r²SCAN saddle search and single point, in our DFT code, 11 runs (172 atoms): 13 to 25 s each on one H200.", "HSE06 saddle search and single point, in our DFT code, 10 runs (172 atoms): 28 to 38 s each on one H200.", "HSE06 saddle search and single point, in our DFT code, 7 runs (172 atoms): 32 to 36 s each on one H100.", "the molecule H₂ in each method, in our DFT code (2 atoms): 179 s on 8 vCPUs (AMD EPYC).", "r²SCAN relaxation and single point, in our DFT code (172 atoms): 260 s on 8 vCPUs (Intel Xeon).", "single points in HSE06, DD-PBE0, HISS, with the search for lower states, in our DFT code, 7 runs (172 atoms): 41 to 62 s each on one H100.", "HSE06 relaxation and single point, in our DFT code (172 atoms): 26 s on one H100.", "r²SCAN saddle search and single point, in our DFT code, 6 runs (172 atoms): 218 to 327 s each on 8 vCPUs (AMD EPYC, Intel Xeon).", "the whole cell's rough r²SCAN force constants, by finite differences, in our DFT code, 6 runs (172 atoms): 142 to 171 s each on one H100."]}